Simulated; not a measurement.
{"material": "Cu(111) on MoB₂(01−12) (rhombohedral MoB₂ structure)", "family": "metal films on borides", "design": {"metal": "Cu(111)", "substrate": "MoB2(01-12)"}, "interface": "Cu(111) on MoB₂(01−12) (rhombohedral MoB₂ structure)", "metal_structure": "fcc", "model": "A clean film on a clean face, at 0 K. It is strained to a common cell with at least six of its atoms to a layer, and never to a smaller one or a multiple of that, even where the two lattices match, so it usually meets the face at many different sites. The work of adhesion is the work to part them, or twice the metal's surface energy if that is less. The contact angle follows from it by the Young–Dupré equation.", "method": "r²SCAN+rVV10 with PAW at 450 eV, in the DFT code. The learned potential PET-MAD searched for the face's reconstruction and the film's placing, and DFT relaxed the lowest that it found, with the ceramic's lower half held and the film's outer layers rigid. There is no dipole correction. Each material's crystal and surface energy, and an insulator's band edges, were calculated once beforehand, and aren't among this design's timed runs.", "check_against_measurements": {"summary": "The work of adhesion was compared with published wetting, mostly read at second hand (Samsonov 1973, Passerone 2006 and 2007, and others). Nearly all is of liquid drops, whose works were divided by 0.78, the median ratio of the liquids' measured tensions to the calculated surface energies. On 18 pairs, changes were 1.21 J/m² off, against 1.36 for predicting none. All 18 were calculated to wet fully, though 13 were measured at over 90°, perhaps on oxidised faces. Each value is then twice the metal's surface energy, whatever the substrate. With one disputed pair, Cu on TiB₂, the method is no better than predicting no change. The height is unchecked. Those pairs are all on TiB₂, ZrB₂ and HfB₂, so the other borides are unchecked, as are films of Sb, Bi and compounds.", "properties": {"work of adhesion": {"bar": "missed, with an error in a change of 1.21 J/m² where at most 0.45 was allowed, and 55% of signs right where 80% were needed", "least_change_taken_as_resolved": "1.3 J/m²"}}}, "work_of_adhesion_J_per_m2": 3.31, "work_to_part_J_per_m2": 3.31, "work_to_part_before_sides_relax_J_per_m2": 4.22, "work_to_part_by_PET_MAD_J_per_m2": 2.59, "given_back_as_sides_relax_J_per_m2": {"film": 0.7, "ceramic": 0.21}, "contact_angle_degrees": 38, "metal_surface_energy_J_per_m2": 1.85, "ceramic_surface_energy_mean_of_both_faces_J_per_m2": 3.27, "first_layer_above_highest_ceramic_atom_angstrom": 1.69, "first_layer_to_nearest_ceramic_atom": {"Cu–Mo": {"least_angstrom": 2.38, "mean_angstrom": 2.71, "film_atoms": 12, "film_atoms_near_the_least": 6, "near_means_within_angstrom": 0.35}, "Cu–B": {"least_angstrom": 2.09, "mean_angstrom": 2.47, "film_atoms": 12, "film_atoms_near_the_least": 8, "near_means_within_angstrom": 0.35}}, "in_the_top_angstrom_of_a_cell_of_the_bare_face": "1 Mo and 4 B", "area_angstrom2": 64.7, "film_principal_strains": [0.0351, -0.0517], "angle_as_laid_between_film_shortest_in_plane_bond_and_face_shortest_repeat_degrees": 27.9, "k_mesh": [4, 3, 1], "crystals": ["MoB₂ is indexed in R-3m, with a = 3.010 Å, c = 20.848 Å, as DFT relaxed it. It started from the Materials Project's entry mp-2331, which PET-MAD relaxed first."], "structure_relaxed_by_PET_MAD": {"cell_angstrom": [[0.0, 7.163, 0.0], [-9.029, 0.0, 0.0], [0.0, 0.0, 28.169]], "elements": ["Mo", "Mo", "Mo", "B", "B", "B", "B", "B", "B", "B", "B", "B", "B", "B", "B", "Mo", "Mo", "Mo", "Mo", "Mo", "Mo", "B", "B", "B", "B", "B", "B", "B", "B", "B", "B", "B", "B", "Mo", "Mo", "Mo", "Mo", "Mo", "Mo", "B", "B", "B", "B", "B", "B", "B", "B", "B", "B", "B", "B", "Mo", "Mo", "Mo", "Mo", "Mo", "Mo", "B", "B", "B", "B", "B", "B", "B", "B", "B", "B", "B", "B", "Mo", "Mo", "Mo", "Cu", "Cu", "Cu", "Cu", "Cu", "Cu", "Cu", "Cu", "Cu", "Cu", "Cu", "Cu", "Cu", "Cu", "Cu", "Cu", "Cu", "Cu", "Cu", "Cu", "Cu", "Cu", "Cu", "Cu", "Cu", "Cu", "Cu", "Cu", "Cu", "Cu", "Cu", "Cu", "Cu", "Cu", "Cu", "Cu", "Cu", "Cu", "Cu", "Cu", "Cu", "Cu", "Cu", "Cu", "Cu", "Cu", "Cu", "Cu"], "positions_angstrom": [[-4.514, 6.334, 5.5], [-1.504, 6.334, 5.5], [-7.524, 6.334, 5.5], [-6.019, 0.826, 5.688], [-3.009, 0.826, 5.688], [-9.029, 0.826, 5.688], [-4.514, 4.21, 6.178], [-1.504, 4.21, 6.178], [-7.523, 4.21, 6.178], [-6.018, 4.948, 6.463], [-3.009, 4.948, 6.463], [-9.028, 4.948, 6.463], [-4.514, 1.199, 6.361], [-1.505, 1.199, 6.361], [-7.524, 1.199, 6.361], [-6.019, 2.784, 7.095], [-3.009, 2.784, 7.095], [-9.028, 2.784, 7.095], [-6.019, 6.914, 7.822], [-3.009, 6.914, 7.822], [-9.028, 6.914, 7.822], [-4.514, 1.432, 8.251], [-1.505, 1.432, 8.251], [-7.524, 1.432, 8.251], [-6.019, 4.78, 8.394], [-3.009, 4.78, 8.394], [-9.028, 4.78, 8.394], [-4.514, 5.577, 9.05], [-1.505, 5.577, 9.05], [-7.524, 5.577, 9.05], [-6.019, 1.691, 9.107], [-3.009, 1.691, 9.107], [-9.029, 1.691, 9.107], [-4.514, 3.424, 9.582], [-1.505, 3.424, 9.582], [-7.524, 3.424, 9.582], [-4.515, 0.391, 10.389], [-1.502, 0.391, 10.389], [-7.522, 0.384, 10.378], [-6.022, 2.098, 10.832], [-3.01, 2.102, 10.834], [-9.025, 2.097, 10.832], [-4.514, 5.385, 10.897], [-1.505, 5.385, 10.896], [-7.523, 5.381, 10.899], [-6.019, 6.207, 11.575], [-3.01, 6.223, 11.576], [-9.028, 6.207, 11.572], [-4.516, 2.352, 11.685], [-1.502, 2.352, 11.683], [-7.523, 2.352, 11.691], [-6.015, 4.049, 12.132], [-3.009, 4.069, 12.103], [-9.03, 4.049, 12.129], [-6.025, 1.014, 12.889], [-3.006, 1.027, 12.902], [-9.015, 1.014, 12.887], [-4.523, 2.656, 13.458], [-1.494, 2.66, 13.453], [-7.52, 2.676, 13.486], [-6.0, 6.0, 13.412], [-3.012, 6.045, 13.429], [-9.046, 6.0, 13.407], [-4.555, 6.82, 14.081], [-1.468, 6.818, 14.068], [-7.525, 6.784, 13.922], [-6.014, 2.939, 14.324], [-3.008, 2.93, 14.201], [-9.028, 2.942, 14.32], [-4.455, 4.642, 14.496], [-1.554, 4.647, 14.484], [-7.526, 4.706, 14.516], [-12.05, 7.056, 15.65], [-14.215, 8.394, 15.508], [-7.535, 7.118, 16.046], [-9.96, 8.464, 15.44], [-12.08, 9.668, 16.255], [-14.46, 10.639, 16.559], [-7.56, 9.516, 15.971], [-9.614, 10.709, 16.561], [-11.992, 4.855, 16.7], [-14.324, 6.084, 16.47], [-7.471, 4.847, 16.915], [-9.769, 6.136, 16.476], [-11.048, 5.987, 18.616], [-13.168, 7.189, 18.327], [-6.477, 6.077, 18.649], [-8.677, 7.138, 18.446], [-10.863, 8.277, 17.871], [-13.281, 9.531, 18.485], [-6.391, 8.374, 17.898], [-8.707, 9.484, 18.461], [-11.079, 10.629, 18.56], [-13.397, 4.774, 18.593], [-6.571, 10.679, 18.675], [-8.931, 4.738, 18.671], [-10.218, 4.769, 20.613], [-12.476, 5.963, 20.613], [-5.704, 4.769, 20.613], [-7.961, 5.963, 20.613], [-10.218, 7.157, 20.613], [-12.476, 8.351, 20.613], [-5.704, 7.157, 20.613], [-7.961, 8.351, 20.613], [-10.218, 9.545, 20.613], [-12.476, 10.738, 20.613], [-5.704, 9.545, 20.613], [-7.961, 10.738, 20.613], [-11.723, 7.157, 22.669], [-13.98, 8.351, 22.669], [-7.209, 7.157, 22.669], [-9.466, 8.351, 22.669], [-11.723, 9.545, 22.669], [-13.98, 10.738, 22.669], [-7.209, 9.545, 22.669], [-9.466, 10.738, 22.669], [-11.723, 4.769, 22.669], [-13.98, 5.963, 22.669], [-7.209, 4.769, 22.669], [-9.466, 5.963, 22.669]]}, "structure_relaxed_by_DFT": {"cell_angstrom": [[0.0, 7.163, 0.0], [-9.029, 0.0, 0.0], [0.0, 0.0, 28.169]], "elements": ["Mo", "Mo", "Mo", "B", "B", "B", "B", "B", "B", "B", "B", "B", "B", "B", "B", "Mo", "Mo", "Mo", "Mo", "Mo", "Mo", "B", "B", "B", "B", "B", "B", "B", "B", "B", "B", "B", "B", "Mo", "Mo", "Mo", "Mo", "Mo", "Mo", "B", "B", "B", "B", "B", "B", "B", "B", "B", "B", "B", "B", "Mo", "Mo", "Mo", "Mo", "Mo", "Mo", "B", "B", "B", "B", "B", "B", "B", "B", "B", "B", "B", "B", "Mo", "Mo", "Mo", "Cu", "Cu", "Cu", "Cu", "Cu", "Cu", "Cu", "Cu", "Cu", "Cu", "Cu", "Cu", "Cu", "Cu", "Cu", "Cu", "Cu", "Cu", "Cu", "Cu", "Cu", "Cu", "Cu", "Cu", "Cu", "Cu", "Cu", "Cu", "Cu", "Cu", "Cu", "Cu", "Cu", "Cu", "Cu", "Cu", "Cu", "Cu", "Cu", "Cu", "Cu", "Cu", "Cu", "Cu", "Cu", "Cu", "Cu", "Cu"], "positions_angstrom": [[-4.514, 6.334, 5.5], [-1.504, 6.334, 5.5], [-7.524, 6.334, 5.5], [-6.019, 0.826, 5.688], [-3.009, 0.826, 5.688], [-9.029, 0.826, 5.688], [-4.514, 4.21, 6.178], [-1.504, 4.21, 6.178], [-7.523, 4.21, 6.178], [-6.018, 4.948, 6.463], [-3.009, 4.948, 6.463], [-9.028, 4.948, 6.463], [-4.514, 1.199, 6.361], [-1.505, 1.199, 6.361], [-7.524, 1.199, 6.361], [-6.019, 2.784, 7.095], [-3.009, 2.784, 7.095], [-9.028, 2.784, 7.095], [-6.019, 6.914, 7.822], [-3.009, 6.914, 7.822], [-9.028, 6.914, 7.822], [-4.514, 1.432, 8.251], [-1.505, 1.432, 8.251], [-7.524, 1.432, 8.251], [-6.019, 4.78, 8.394], [-3.009, 4.78, 8.394], [-9.028, 4.78, 8.394], [-4.514, 5.577, 9.05], [-1.505, 5.577, 9.05], [-7.524, 5.577, 9.05], [-6.019, 1.691, 9.107], [-3.009, 1.691, 9.107], [-9.029, 1.691, 9.107], [-4.514, 3.424, 9.582], [-1.505, 3.424, 9.582], [-7.524, 3.424, 9.582], [-4.514, 0.388, 10.4], [-1.504, 0.388, 10.399], [-7.522, 0.381, 10.39], [-6.022, 2.102, 10.823], [-3.009, 2.107, 10.818], [-9.024, 2.102, 10.824], [-4.513, 5.391, 10.883], [-1.506, 5.391, 10.883], [-7.523, 5.386, 10.882], [-6.018, 6.189, 11.56], [-3.01, 6.196, 11.56], [-9.027, 6.189, 11.558], [-4.517, 2.358, 11.674], [-1.501, 2.358, 11.675], [-7.522, 2.362, 11.684], [-6.017, 4.051, 12.137], [-3.009, 4.056, 12.088], [-9.029, 4.049, 12.135], [-6.024, 1.024, 12.879], [-3.009, 1.032, 12.897], [-9.02, 1.022, 12.877], [-4.526, 2.681, 13.442], [-1.491, 2.683, 13.442], [-7.52, 2.694, 13.479], [-6.008, 6.0, 13.399], [-3.012, 6.034, 13.395], [-9.036, 5.999, 13.394], [-4.546, 6.808, 14.031], [-1.474, 6.808, 14.016], [-7.524, 6.774, 13.937], [-6.005, 2.94, 14.335], [-3.009, 2.968, 14.178], [-9.037, 2.945, 14.333], [-4.471, 4.656, 14.476], [-1.544, 4.665, 14.468], [-7.524, 4.702, 14.493], [-12.042, 7.032, 15.628], [-14.186, 8.375, 15.5], [-7.534, 7.095, 16.051], [-9.934, 8.411, 15.449], [-12.054, 9.64, 16.204], [-14.468, 10.643, 16.514], [-7.54, 9.48, 15.931], [-9.602, 10.682, 16.506], [-12.011, 4.816, 16.65], [-14.311, 6.078, 16.457], [-7.491, 4.818, 16.866], [-9.78, 6.103, 16.472], [-11.071, 5.969, 18.555], [-13.205, 7.177, 18.349], [-6.503, 6.046, 18.589], [-8.701, 7.141, 18.423], [-10.899, 8.278, 17.905], [-13.28, 9.522, 18.409], [-6.419, 8.36, 17.932], [-8.708, 9.484, 18.41], [-11.078, 10.639, 18.496], [-13.41, 4.758, 18.53], [-6.578, 10.68, 18.617], [-8.937, 4.745, 18.608], [-10.219, 4.763, 20.532], [-12.477, 5.957, 20.532], [-5.705, 4.763, 20.532], [-7.962, 5.957, 20.532], [-10.219, 7.151, 20.532], [-12.477, 8.345, 20.532], [-5.705, 7.151, 20.532], [-7.962, 8.345, 20.532], [-10.219, 9.538, 20.532], [-12.477, 10.732, 20.532], [-5.705, 9.538, 20.532], [-7.962, 10.732, 20.532], [-11.724, 7.151, 22.587], [-13.981, 8.345, 22.587], [-7.21, 7.151, 22.587], [-9.467, 8.345, 22.587], [-11.724, 9.538, 22.587], [-13.981, 10.732, 22.587], [-7.21, 9.538, 22.587], [-9.467, 10.732, 22.587], [-11.724, 4.763, 22.587], [-13.981, 5.957, 22.587], [-7.21, 4.763, 22.587], [-9.467, 5.957, 22.587]]}, "run_times": ["search of a film's placings with PET-MAD (120 atoms): 156 s on 16 vCPUs (AMD EPYC).", "r²SCAN+rVV10 relaxation of a slab, 5 runs (48 to 120 atoms): 36 to 671 s each on 16 vCPUs (AMD EPYC, Intel Xeon)."]}